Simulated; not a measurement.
{"step": "Ir(CH3C(O)CHC(CH2)O)(acac)* → Ir(acac)* + CH3C(O)CHC(CH2)O*", "abbreviations": {"acac": "acetylacetonate, C5H7O2"}, "face": "IrSi(011)", "about": "Part of a network of reactions for the thermal atomic layer deposition of IrSi on itself. The slab was cut from the crystal at rev-vdW-DF2's lattice (a = 5.556, b = 3.295, c = 6.265 Å), and is 7.4 Å thick, with its lowest 50% of atoms held and Si outermost. In rev-vdW-DF2 it had the lowest surface energy, by only 1 to 3%, of 38 endings of 9 low-index faces that aren't polar, each in its smallest cell, at chemical potentials midway between those of the film's equilibria with its two neighbouring solids. In rev-vdW-DF2's tests of this slab with Cl, CO and an adatom, a finer k-mesh than the energies' moved an energy of adsorption by up to 0.03 eV (1.6%), and more held layers by 0.07 eV (4.1%), where the percentages are of those energies' mean size.", "method": "Plane-wave PAW DFT in our DFT code. rev-vdW-DF2 made the structures and vibrations, from starts that learned potentials proposed, and r²SCAN+rVV10, optB88-vdW and RPBE are single points on those structures. optB88-vdW is close kin to rev-vdW-DF2, so their agreement shows little, and RPBE has no dispersion, so it binds large fragments too weakly. A star marks what is adsorbed. Each fragment is alone in its cell on a clean face, where a film that grows is crowded and rough. Energies are electronic, with no zero-point energy unless they say so. The slab is Ir48Si48, with its lowest 48 atoms held, in a cell of 1.57 nm² by 27.5 Å, with a dipole correction. Its k-mesh is 2×2 shifted for structures and 2×2 shifted for energies, which are extrapolated from a Gaussian smearing of 0.2 eV. Each energy had a search for lower electronic states. rev-vdW-DF2's also tested for a magnet, and the other methods have spin only where it found one. Wavenumbers are with the slab held still, so by the reduced mass the stretch of a bond to one of its atoms is too low, by up to about half where that atom is much the lighter. Reactants and products are each at their lowest found, and apart, from runs that aren't among those timed here. Atoms count as bonded within 1.22 times the sum of their covalent radii plus 0.1 Å, and hollows of different stacking aren't told apart.", "search": "The learned potential PET-MAD began 32 scans, and refined the lowest, which it also tried at 24 other places. Another learned potential climbed from 32 copies of the lowest tops. A second search began from a low pose of Ir(CH3C(O)CHC(CH2)O)(acac)* that DFT had relaxed. DFT tried 4 of the lowest paths, and a lower one may exist. Moves between sites and conformers are taken to be faster than the step. One calculator jumped between all these structures, which is the likely cause of any warning on its trajectory's energy.", "known_errors": ["Against 15 barriers of small molecules on Ru, Rh, Ir and NiAl, derived from measurements (three are those of functionals that match molecular beams, one of them RPBE), the mean absolute error was 0.41 eV (46% of the mean size) in rev-vdW-DF2, 0.50 (55%) in r²SCAN+rVV10, 0.35 (39%) in optB88-vdW and 0.16 (18%) in RPBE. On average rev-vdW-DF2 put the 7 from the gas 0.56 eV (77%) too low, the 5 splittings on the surface 0.29 eV (31%) too low and the 3 recombinations 0.28 eV (22%) too high. In rev-vdW-DF2, 29 differences between them of over 0.2 eV (0.87 on average) were 58% off, and 86% had the right sign. So rev-vdW-DF2 missed our pass mark (0.2 eV and 25%, with differences under 50% off and 85% right in sign). RPBE met it. Trends between faces are barely tested. No measured case had a halogen, a precursor or a large ligand, or was on Mo or a silicide.", "In all 26 whole reactions that were checked against tabulated enthalpies (of metal halides, carbonyls and RuO₄), all four methods put the way from the gaseous precursor to the film too far uphill, by a mean 1.6 to 1.9 eV a molecule (47% to 57% of the mean size). Their spread doesn't show this error, and how it's shared among the steps is unknown.", "A random 162 steps were searched again on PET-MAD alone, about three times as hard and from another seed. In rev-vdW-DF2 its top was over 0.1 eV lower (about 14% of a typical barrier) in 24, and that much higher in 11. Only 10 of the lower ones were converged saddles that lead to the products, and those were at most 0.5 eV lower.", "As a test of the program alone, VASP made r²SCAN+rVV10 single points on the same structures for 1099 steps of smaller fragments without spin. Its barriers differed from our DFT code's by a mean 0.004 eV (0.6% of their mean size), and by at most 0.03."], "outcome": "The top is a saddle that was converged on DFT's forces, with a negative curvature along its mode. DFT relaxations from its two sides gave the structures before and after it. Those could stop at 0.05 eV/Å, so either may be a shelf and no true minimum.", "top_above_the_reactants_eV": {"rev-vdW-DF2": 0.98, "r²SCAN+rVV10": 1.2, "optB88-vdW": 0.79, "RPBE": 0.52, "range": "0.68 eV, 78% of their mean size (0.41 eV without RPBE)"}, "reaction_energy_eV": {"rev-vdW-DF2": -0.71, "r²SCAN+rVV10": -0.78, "optB88-vdW": -0.6, "RPBE": -0.72, "range": "0.18 eV, 26% of their mean size (0.18 eV without RPBE)", "signs": "agree"}, "rates": {"about": "By transition-state theory, at kT/h over the highest in free energy of the top and the two sides, with no tunnelling, diffusion or count of equivalent paths. Where two fragments meet, a constant is per site, and is to be multiplied by both coverages. The adsorbate's atoms vibrate harmonically on a rigid slab, with imaginary modes and those under 50 cm⁻¹ raised to that, which understates the entropy of what is loosely bound.", "°C": [200, 300, 400], "forward": {"rev-vdW-DF2_zero_point_change_to_the_top_eV": 0.01, "rev-vdW-DF2_prefactor_over_the_top_at_300_°C_per_s": "1.0e+14", "log10_rate_constant_per_s": {"rev-vdW-DF2": [3.4, 5.3, 6.6], "r²SCAN+rVV10": [1.0, 3.3, 5.0], "optB88-vdW": [5.4, 7.0, 8.1], "RPBE": [8.2, 9.3, 10.0], "range": [7.2, 6.0, 5.0], "range_without_RPBE": [4.4, 3.7, 3.1]}}, "backward": {"rev-vdW-DF2_zero_point_change_to_the_top_eV": -0.01, "rev-vdW-DF2_prefactor_over_the_top_at_300_°C_per_s": "1.5e+14", "log10_rate_constant_per_s": {"rev-vdW-DF2": [-3.8, -0.6, 1.7], "r²SCAN+rVV10": [-6.9, -3.2, -0.6], "optB88-vdW": [-0.6, 2.0, 3.9], "RPBE": [1.0, 3.3, 5.0], "range": [7.9, 6.5, 5.6], "range_without_RPBE": [6.3, 5.2, 4.5]}}}, "in_rev-vdW-DF2": {"apart": {"Ir(CH3C(O)CHC(CH2)O)(acac)*": "Ir to 4 Ir and 2 Si; C to 1 Si (×2); O to 1 Si (×2); C to 1 Ir and 1 Si", "Ir(acac)*": "Ir to 4 Ir and 2 Si; O to 1 Si", "CH3C(O)CHC(CH2)O*": "C to 1 Si; C to 1 Ir (×3); O to 1 Si (×2)"}, "along_the_path": {"before": {"eV_against_the_top_on_the_structures_mesh": -0.26, "parting_Ir1–O6_Å": 2.13, "bonded": "Ir to 4 Ir and 2 Si; C to 1 Si (×2); O to 1 Si (×2)"}, "top": {"eV_against_the_top_on_the_structures_mesh": 0.0, "parting_Ir1–O6_Å": 2.89, "bonded": "Ir to 4 Ir and 2 Si; C to 1 Si; O to 1 Si (×2)"}, "after": {"eV_against_the_top_on_the_structures_mesh": -0.19, "parting_Ir1–O6_Å": 4.23, "bonded": "Ir to 4 Ir and 2 Si; C to 1 Si; O to 1 Si (×2)"}}, "at_the_top": {"bonds_to_the_slab_Å": {"Ir1–Si(s)": [2.3, 2.42], "Ir1–Ir(s)": [2.61, 2.75, 2.77, 2.93], "C2–Si(s)": [1.95], "O14–Si(s)": [1.72], "O28–Si(s)": [1.76]}, "own_bonds_Å": {"C2–C5": 1.5, "C5–O6": 1.25, "C5–C7": 1.45, "C7–C9": 1.36, "C9–C10": 1.48, "C9–O14": 1.36, "C15–C19": 1.5, "Ir1–O20": 2.08, "C19–O20": 1.26, "C19–C21": 1.44, "C21–C23": 1.39, "C23–C24": 1.49, "C23–O28": 1.32}, "bader_charge_e": -2.59, "bader_charges_e": {"Ir1": -0.42, "C2": -0.62, "C5": 0.91, "O6": -1.13, "C7": -0.06, "C9": 0.53, "C10": 0.02, "O14": -1.33, "C15": 0.0, "C19": 0.83, "O20": -1.08, "C21": -0.08, "C23": 0.67, "C24": 0.01, "O28": -1.32}, "work_function_eV": {"clean": 4.95, "with_it": 4.45}, "d_band_centre_of_the_bonded_atoms_when_clean_eV": -2.11, "largest_move_of_a_slab_atom_Å": 0.69, "wavenumbers_cm-1": "86i 48 67 73 82 95 100 112 112 114 117 131 133 140 151 168 180 190 208 222 246 313 348 388 398 411 443 450 497 500 551 579 582 646 651 712 753 814 839 853 891 926 943 983 990 996 1001 1003 1012 1016 1033 1142 1177 1215 1237 1329 1332 1332 1352 1360 1376 1396 1397 1402 1404 1423 1425 1474 1520 1540 1599 2855 2861 2894 2958 2982 2986 3002 3035 3049 3050 3056 3077 3091", "structure_Å": "Ir1 0.00 0.00 0.76; C2 -3.34 1.94 2.20; H3 -3.74 0.94 2.40; H4 -4.06 2.72 2.47; C5 -1.99 2.13 2.82; O6 -1.26 1.16 3.09; C7 -1.55 3.51 2.76; H8 -2.27 4.24 2.38; C9 -0.23 3.83 2.61; C10 0.95 3.08 3.08; H11 1.30 2.42 2.26; H12 1.76 3.78 3.30; H13 0.72 2.45 3.95; O14 0.05 4.90 1.81; C15 -1.85 -3.10 3.18; H16 -2.31 -3.65 2.33; H17 -1.70 -3.80 4.01; H18 -2.55 -2.30 3.48; C19 -0.57 -2.49 2.69; O20 -0.68 -1.32 2.22; C21 0.62 -3.29 2.80; H22 0.47 -4.26 3.26; C23 1.95 -2.91 2.65; C24 3.07 -3.82 3.01; H25 2.74 -4.70 3.57; H26 3.84 -3.27 3.57; H27 3.54 -4.15 2.06; O28 2.33 -1.74 2.15; Si(s) -0.10 0.23 -1.64; Ir(s) 1.91 1.38 -0.67; Ir(s) -2.44 -0.11 -0.86; Ir(s) -0.44 -2.07 -0.76; Ir(s) -0.69 2.36 -0.51; Si(s) 1.97 -1.16 0.53; Si(s) -3.07 2.06 0.27; Si(s) -0.44 4.74 0.17"}}, "run_times": ["a search for a fragment's poses with the learned potential PET-MAD (124 atoms): 1,101 s on 16 vCPUs (AMD EPYC).", "a search for a step's saddles with the learned potential PET-MAD, 2 runs (124 atoms): 1,476 to 2,679 s each on 16 vCPUs (AMD EPYC, Intel Xeon).", "rev-vdW-DF2 search for a saddle and its ends in our DFT code, with the learned potential PET-MAD choosing the steps, 3 runs (124 atoms): 519 to 4,135 s each on 16 vCPUs (AMD EPYC, Intel Xeon).", "rev-vdW-DF2 relaxation of a slab in our DFT code (96 atoms): 55 s on 16 vCPUs (AMD EPYC).", "rev-vdW-DF2 single point on a slab in our DFT code, with a search for lower electronic states, 3 runs (96 to 124 atoms): 26 to 818 s each on 16 vCPUs (AMD EPYC, Intel Xeon).", "r²SCAN+rVV10 single point on a slab in our DFT code, with a search for lower electronic states, 2 runs (96 to 124 atoms): 161 to 375 s each on 16 vCPUs (AMD EPYC, Intel Xeon).", "optB88-vdW single point on a slab in our DFT code, with a search for lower electronic states, 2 runs (96 to 124 atoms): 31 to 58 s each on 16 vCPUs (AMD EPYC).", "RPBE single point on a slab in our DFT code, with a search for lower electronic states, 2 runs (96 to 124 atoms): 26 to 47 s each on 16 vCPUs (AMD EPYC).", "searches for saddles and their ends with a learned potential, and not DFT (124 atoms): 43 s on one shared H100.", "rev-vdW-DF2 force constants of an adsorbate by finite differences in our DFT code, 5 runs (124 atoms): 736 to 1,104 s each on 16 vCPUs (AMD EPYC, Intel Xeon)."]}